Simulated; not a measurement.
{"material": "AgTa₀.₇₅Sb₀.₂₅O₃/KNb₀.₂₅Sb₀.₇₅O₃ on KNb₀.₂₅Sb₀.₇₅O₃(001)", "family": "junctions of perovskite oxides", "design": {"substrate": "KNb0.25Sb0.75O3", "face": "001", "first": "AgTa0.75Sb0.25O3", "second": "KNb0.25Sb0.75O3"}, "junction": "AgTa₀.₇₅Sb₀.₂₅O₃/KNb₀.₂₅Sb₀.₇₅O₃ on KNb₀.₂₅Sb₀.₇₅O₃(001)", "structure": "perovskite", "substrate": "KNb₀.₂₅Sb₀.₇₅O₃", "face": "(001)", "method": {"program": "dft", "version": "0.2.0 for most permittivities and relaxations of superlattices", "settings": "PAW at 520 eV. Each layer is relaxed in r²SCAN as a strained bulk crystal. Its band edges are those of a dielectric-dependent hybrid, which is PBE0 with its share of exact exchange set once to the inverse of the layer's electronic permittivity in r²SCAN. r²SCAN adds the shifts from a finer k-mesh and from spin–orbit coupling. The potentials at the atoms of an r²SCAN superlattice line up the two layers, whose middles are held while the interfaces relax, and the barriers are the mean of its two interfaces'."}, "check_against_measurements": {"summary": "The barrier for holes was compared with five measured junctions (Schafranek et al., 2011; Treske et al., 2015; Baniecki et al., 2017; Kim et al., 2019; Hoffmann et al., 2026), which are too few for a verdict. Two of the five are photoemission values that their authors think 0.3 and 0.4 eV too small, and two more junctions were left out since laboratories disagree. Its mean error was 0.58 eV in a value, more than the measured values' mean size of 0.34 eV, and 0.43 eV in a change between two junctions, which beats predicting no change (0.73 eV) only through one of the five. Two barriers calculated as 1.1 eV were measured as 0.16 and 0.30 eV, and one calculated as −0.54 eV as 0.15 eV. HSE06, which hadn't been chosen beforehand, did better on the same five, with 0.37 eV in a value and 0.16 eV in a change. The barrier for electrons did worse than predicting no change, with a mean error of 1.2 eV on six junctions, whose values were derived from valence offsets and gaps, or from tunnelling fits that their authors call underestimates (Kim et al., 2017 and 2019; Cho et al., 2021). Alloys and the gaps are unchecked.", "properties": {"barrier for holes": {"bar": "missed, with too few cases, an error in a change of 0.43 eV, against a bar of 0.35 and 0.73 for predicting no change, and an error in a value of 0.58 eV, against a bar of 0.17", "least_change_taken_as_resolved": "0.75 eV"}}, "failed": {"barrier for electrons": "an error in a change of 0.83 eV, against a bar of 0.13 and 0.27 for predicting no change"}}, "warnings": "An alloy is one small ordered cell, the interfaces are undoped, and the atoms don't vibrate. Whether a layer could be grown, or would relax its strain, separate or take another structure, is untested. Each bulk layer keeps a centre of inversion, so a ferroelectric is calculated unpolarised. The superlattice's free planes can polarise. In five junctions with a titanate, barring their moves in the plane changed the r²SCAN line-up by up to 0.05 eV. Relaxed in the DFT code's r²SCAN, eleven alloys' lattice constants lay from 0.1% below to 0.8% above the interpolated ones, so an alloy's strains can be out by that much. Two B cations in equal amounts are in rock-salt order, whose gap may be far from a random alloy's. The layers share an AO plane at one interface and a BO₂ plane at the other, and the barriers are the mean of the two. Those planes leave no charge even where the cations' valences differ, so any electron gas is left out.", "definitions": "The barrier for electrons is the second layer's conduction edge less the first's, and that for holes is the first's valence edge less the second's. Of the four methods, the last is the result, and the only one that the check against measurements speaks of. The substrate only sets the lattice in the plane. Strain is positive under tension, against a lattice that in an alloy is interpolated linearly between calculated ones.", "barriers_from_the_first_layer_into_the_second_eV": {"r²SCAN": {"electrons": -0.989, "holes": 0.376}, "HSE06": {"electrons": -1.125, "holes": 0.382}, "dielectric-dependent hybrid": {"electrons": -0.99, "holes": 0.71}, "that hybrid with spin–orbit coupling": {"electrons": -0.945, "holes": 0.799}}, "calculated_alignment": "staggered (type II)", "layers": [{"material": "AgTa₀.₇₅Sb₀.₂₅O₃", "is_an_ordered_model_of_an_alloy": true, "strains_along_the_cell_vectors_in_the_plane_percent": [1.3, 1.3], "principal_strains_in_the_plane_percent": [1.3, 1.3], "strain_along_the_growth_percent": -1.03, "mean_bonds_A": {"Ta–O": 1.997, "Sb–O": 1.995}, "mean_B_O_B_angles_degrees": {"in the plane": 164.4, "across the plane": 157.3}, "electronic_permittivity_r2scan": 5.54, "share_of_exact_exchange": 0.181, "orbitals_of_the_edges_r2scan": {"valence": {"O 2p": 0.556, "Ag 4d": 0.443}, "conduction": {"O 2s": 0.067, "O 2p": 0.012, "Ta 6s": 0.022, "Ta 5d": 0.718, "Sb 5s": 0.021, "Ag 5s": 0.134, "Ag 4d": 0.024}}, "gap_eV": {"r²SCAN": 2.268, "HSE06": 3.383, "dielectric-dependent hybrid": 3.473, "that hybrid with spin–orbit coupling": 3.348}, "structure_before_relaxing_A": {"symbols": ["O", "O", "O", "O", "O", "O", "O", "O", "O", "O", "O", "O", "Ta", "Ta", "Ta", "Sb", "Ag", "Ag", "Ag", "Ag"], "cell": [[5.618, 0.0, 0.0], [0.0, 5.618, 0.0], [0.0, 0.0, 7.782535]], "positions": [[1.26405, 1.54495, -0.194569], [4.07305, 1.26405, 0.194569], [1.54495, 4.35395, -0.194569], [4.35395, 4.07305, 0.194569], [0.280892, 0.0, 1.945634], [2.528108, 2.809, 1.945634], [1.26405, 1.54495, 4.085837], [4.07305, 1.26405, 3.696699], [1.54495, 4.35395, 4.085837], [4.35395, 4.07305, 3.696699], [-0.280892, 0.0, 5.836901], [3.089892, 2.809, 5.836901], [0.0, 0.0, 0.0], [2.809, 2.809, 0.0], [0.0, 0.0, 3.891268], [2.809, 2.809, 3.891268], [2.809, 0.0, 1.945634], [0.0, 2.809, 1.945634], [2.809, 0.0, 5.836901], [0.0, 2.809, 5.836901]]}, "structure_after_relaxing_A": {"symbols": ["O", "O", "O", "O", "O", "O", "O", "O", "O", "O", "O", "O", "Ta", "Ta", "Ta", "Sb", "Ag", "Ag", "Ag", "Ag"], "cell": [[5.618, 0.0, 0.0], [-0.0, 5.618, 0.0], [-0.005081, -0.010952, 7.76252]], "positions": [[1.409056, 1.38586, 7.507334], [4.221837, 1.414648, 0.253966], [1.391083, 4.192399, 7.508554], [4.203863, 4.221187, 0.255186], [0.373277, -0.000878, 1.942657], [2.402324, 2.806248, 1.947315], [1.38686, 1.416561, 4.169406], [4.192826, 1.383914, 3.59448], [1.420093, 4.223134, 4.16804], [4.226059, 4.190487, 3.593114], [5.239642, -0.010074, 5.819862], [3.210595, 2.8008, 5.815205], [-0.0, -0.0, 0.0], [2.809, 2.809, 0.0], [-0.00254, -0.005476, 3.88126], [2.80646, 2.803524, 3.88126], [2.820054, -0.004229, 1.931375], [-0.027441, 2.803409, 1.942455], [2.792866, -0.006723, 5.831145], [0.02236, 2.803638, 5.820065]]}}, {"material": "KNb₀.₂₅Sb₀.₇₅O₃", "is_an_ordered_model_of_an_alloy": true, "strains_along_the_cell_vectors_in_the_plane_percent": [0.0, 0.0], "principal_strains_in_the_plane_percent": [0.0, 0.0], "strain_along_the_growth_percent": -0.11, "mean_bonds_A": {"Nb–O": 1.988, "Sb–O": 1.985}, "mean_B_O_B_angles_degrees": {"in the plane": 179.9, "across the plane": 180.0}, "electronic_permittivity_r2scan": 4.33, "share_of_exact_exchange": 0.231, "orbitals_of_the_edges_r2scan": {"valence": {"O 2p": 1.0}, "conduction": {"O 2s": 0.186, "O 2p": 0.267, "Nb 5s": 0.024, "Nb 4d": 0.01, "Sb 5s": 0.494, "K 4s": 0.012}}, "gap_eV": {"r²SCAN": 1.656, "HSE06": 2.639, "dielectric-dependent hybrid": 3.194, "that hybrid with spin–orbit coupling": 3.201}, "structure_before_relaxing_A": {"symbols": ["O", "O", "O", "O", "O", "O", "O", "O", "O", "O", "O", "O", "Nb", "Sb", "Sb", "Sb", "K", "K", "K", "K"], "cell": [[5.618, 0.0, 0.0], [0.0, 5.618, 0.0], [0.0, 0.0, 7.945]], "positions": [[1.26405, 1.54495, -0.198626], [4.07305, 1.26405, 0.198626], [1.54495, 4.35395, -0.198626], [4.35395, 4.07305, 0.198626], [0.280898, 0.0, 1.98625], [2.528102, 2.809, 1.98625], [1.26405, 1.54495, 4.171126], [4.07305, 1.26405, 3.773874], [1.54495, 4.35395, 4.171126], [4.35395, 4.07305, 3.773874], [-0.280898, 0.0, 5.95875], [3.089898, 2.809, 5.95875], [0.0, 0.0, 0.0], [2.809, 2.809, 0.0], [0.0, 0.0, 3.9725], [2.809, 2.809, 3.9725], [2.809, 0.0, 1.98625], [0.0, 2.809, 1.98625], [2.809, 0.0, 5.95875], [0.0, 2.809, 5.95875]]}, "structure_after_relaxing_A": {"symbols": ["O", "O", "O", "O", "O", "O", "O", "O", "O", "O", "O", "O", "Nb", "Sb", "Sb", "Sb", "K", "K", "K", "K"], "cell": [[5.618, 0.0, 0.0], [0.0, 5.618, 0.0], [-1.2e-05, -1e-06, 7.935892]], "positions": [[1.405523, 1.405487, 7.935468], [4.212516, 1.405538, 0.000509], [1.405472, 4.212461, 7.935383], [4.212465, 4.212512, 0.000424], [0.000652, -6.4e-05, 1.9891], [2.808077, 2.8091, 1.98828], [1.404387, 1.406469, 3.968524], [4.211529, 1.404394, 3.96723], [1.406459, 4.213605, 3.968663], [4.213601, 4.21153, 3.967368], [5.617336, 6.3e-05, 5.946793], [2.809911, 2.808899, 5.947612], [0.0, -0.0, -0.0], [2.809, 2.809, -0.0], [-6e-06, -0.0, 3.967946], [2.808994, 2.809, 3.967946], [2.808973, 1.2e-05, 1.991349], [-4.9e-05, 2.809005, 1.991348], [2.809015, -1.3e-05, 5.944544], [3.7e-05, 2.808994, 5.944545]]}}], "superlattice": {"thicknesses_A": {"AgTa₀.₇₅Sb₀.₂₅O₃": 21.3, "KNb₀.₂₅Sb₀.₇₅O₃": 25.8}, "atoms_held": [1, 3, 6, 8, 11, 14, 17, 20, 23, 26, 29, 31, 34, 36, 39, 42, 45, 48, 51, 53, 56, 59, 63, 66, 70, 73, 76, 79, 82, 85, 89, 92, 95, 98, 102, 105, 108, 111, 115, 118], "structure_before_relaxing_A": {"symbols": ["O", "O", "O", "O", "O", "O", "O", "O", "O", "O", "O", "O", "O", "O", "O", "O", "O", "O", "O", "O", "O", "O", "O", "O", "O", "O", "O", "O", "O", "O", "O", "O", "O", "Ta", "Ta", "Ta", "Ta", "Ta", "Ta", "Ta", "Ta", "Sb", "Sb", "Sb", "Ag", "Ag", "Ag", "Ag", "Ag", "Ag", "Ag", "Ag", "Ag", "Ag", "Ag", "O", "O", "O", "O", "O", "O", "O", "O", "O", "O", "O", "O", "O", "O", "O", "O", "O", "O", "O", "O", "O", "O", "O", "O", "O", "O", "O", "O", "O", "O", "O", "O", "O", "O", "O", "O", "O", "O", "O", "Nb", "Nb", "Nb", "Sb", "Sb", "Sb", "Sb", "Sb", "Sb", "Sb", "Sb", "Sb", "Sb", "K", "K", "K", "K", "K", "K", "K", "K", "K", "K", "K", "K", "K"], "cell": [[5.618, 0.0, 0.0], [-0.0, 5.618, 0.0], [-0.014012, -0.030121, 47.138579]], "positions": [[1.400125, 1.366691, 46.883393], [1.409056, 1.38586, 7.507334], [1.403975, 1.374908, 15.269854], [4.216756, 1.403696, 8.016486], [4.211675, 1.392744, 15.779006], [1.382152, 4.17323, 46.884613], [1.391083, 4.192399, 7.508554], [1.386002, 4.181447, 15.271074], [4.198782, 4.210235, 8.017706], [4.193701, 4.199283, 15.780226], [0.373277, -0.000878, 1.942657], [0.368196, 5.60617, 9.705177], [0.363115, 5.595218, 17.467697], [2.402324, 2.806248, 1.947315], [2.397243, 2.795296, 9.709835], [2.392162, 2.784344, 17.472355], [1.38686, 1.416561, 4.169406], [1.381779, 1.405609, 11.931926], [1.376698, 1.394657, 19.694446], [4.192826, 1.383914, 3.59448], [4.187745, 1.372962, 11.357], [4.182664, 1.36201, 19.11952], [1.420093, 4.223134, 4.16804], [1.415012, 4.212182, 11.93056], [1.409931, 4.20123, 19.69308], [4.226059, 4.190487, 3.593114], [4.220978, 4.179535, 11.355634], [4.215897, 4.168583, 19.118154], [5.239642, 5.607926, 5.819862], [5.234561, 5.596974, 13.582382], [3.210595, 2.8008, 5.815205], [3.205514, 2.789848, 13.577725], [3.200433, 2.778896, 21.340245], [-0.0, 0.0, 0.0], [5.612919, 5.607048, 7.76252], [5.607838, 5.596096, 15.52504], [2.803919, 2.798048, 7.76252], [2.798838, 2.787096, 15.52504], [5.61546, 5.612524, 3.88126], [5.610379, 5.601572, 11.64378], [5.605298, 5.59062, 19.4063], [2.80646, 2.803524, 3.88126], [2.801379, 2.792572, 11.64378], [2.796298, 2.78162, 19.4063], [2.820054, 5.613771, 1.931375], [2.814973, 5.602819, 9.693895], [2.809892, 5.591867, 17.456415], [5.590559, 2.803409, 1.942455], [5.585478, 2.792457, 9.704975], [5.580397, 2.781505, 17.467495], [2.792866, 5.611277, 5.831145], [2.787785, 5.600325, 13.593665], [0.02236, 2.803638, 5.820065], [0.017279, 2.792686, 13.582585], [0.012198, 2.781734, 21.345105], [1.391559, 1.37537, 23.330479], [1.391547, 1.375369, 31.266371], [1.391535, 1.375368, 39.202263], [4.19854, 1.37542, 23.331412], [4.198528, 1.375419, 31.267304], [4.198516, 1.375418, 39.203196], [4.212516, 1.405538, 0.000509], [1.391508, 4.182344, 23.330394], [1.391496, 4.182343, 31.266286], [1.391484, 4.182342, 39.202178], [4.198489, 4.182394, 23.331327], [4.198477, 4.182393, 31.267219], [4.198465, 4.182392, 39.203111], [4.212465, 4.212512, 0.000424], [5.604676, 5.587818, 25.320003], [5.604664, 5.587817, 33.255895], [5.604652, 5.587816, 41.191787], [2.794101, 2.778982, 25.319183], [2.794089, 2.778981, 33.255075], [2.794077, 2.77898, 41.190967], [1.390411, 1.376351, 27.299427], [1.390399, 1.37635, 35.235319], [1.390387, 1.376349, 43.171211], [4.197553, 1.374276, 27.298133], [4.197541, 1.374275, 35.234025], [4.197529, 1.374274, 43.169917], [1.392483, 4.183487, 27.299566], [1.392471, 4.183486, 35.235458], [1.392459, 4.183485, 43.17135], [4.199625, 4.181412, 27.298271], [4.199613, 4.181411, 35.234163], [4.199601, 4.18141, 43.170055], [5.603372, 5.587946, 21.341804], [5.60336, 5.587945, 29.277696], [5.603348, 5.587944, 37.213588], [5.603336, 5.587943, 45.14948], [2.795935, 2.778781, 29.278515], [2.795923, 2.77878, 37.214407], [2.795911, 2.778779, 45.150299], [5.604024, 5.587882, 23.330903], [5.604012, 5.587881, 31.266795], [5.604, 5.58788, 39.202687], [2.795024, 2.778882, 23.330903], [2.795012, 2.778881, 31.266795], [2.795, 2.77888, 39.202687], [2.809, 2.809, -0.0], [5.604018, 5.587882, 27.298849], [5.604006, 5.587881, 35.234741], [5.603994, 5.58788, 43.170633], [2.795018, 2.778882, 27.298849], [2.795006, 2.778881, 35.234741], [2.794994, 2.77888, 43.170633], [2.794997, 5.587894, 25.322252], [2.794985, 5.587893, 33.258144], [2.794973, 5.587892, 41.194036], [5.603975, 2.778887, 25.322251], [5.603963, 2.778886, 33.258143], [5.603951, 2.778885, 41.194035], [2.795051, 5.58787, 21.339555], [2.795039, 5.587869, 29.275447], [2.795027, 5.587868, 37.211339], [2.795015, 5.587867, 45.147231], [5.604061, 2.778876, 29.275448], [5.604049, 2.778875, 37.21134], [5.604037, 2.778874, 45.147232]]}, "structure_after_relaxing_A": {"symbols": ["O", "O", "O", "O", "O", "O", "O", "O", "O", "O", "O", "O", "O", "O", "O", "O", "O", "O", "O", "O", "O", "O", "O", "O", "O", "O", "O", "O", "O", "O", "O", "O", "O", "Ta", "Ta", "Ta", "Ta", "Ta", "Ta", "Ta", "Ta", "Sb", "Sb", "Sb", "Ag", "Ag", "Ag", "Ag", "Ag", "Ag", "Ag", "Ag", "Ag", "Ag", "Ag", "O", "O", "O", "O", "O", "O", "O", "O", "O", "O", "O", "O", "O", "O", "O", "O", "O", "O", "O", "O", "O", "O", "O", "O", "O", "O", "O", "O", "O", "O", "O", "O", "O", "O", "O", "O", "O", "O", "O", "Nb", "Nb", "Nb", "Sb", "Sb", "Sb", "Sb", "Sb", "Sb", "Sb", "Sb", "Sb", "Sb", "K", "K", "K", "K", "K", "K", "K", "K", "K", "K", "K", "K", "K"], "cell": [[5.618, 0.0, 0.0], [0.0, 5.618, 0.0], [-0.014012, -0.030121, 47.138579]], "positions": [[1.390736, 1.384622, 46.993489], [1.409056, 1.38586, 7.507334], [1.418649, 1.35845, 15.275409], [4.216756, 1.403696, 8.016486], [4.228624, 1.405551, 15.774671], [1.376565, 4.187954, 46.985994], [1.391083, 4.192399, 7.508554], [1.374508, 4.167468, 15.277512], [4.198782, 4.210235, 8.017706], [4.181873, 4.210528, 15.775889], [0.285826, 0.014555, 1.938151], [0.368196, 5.60617, 9.705177], [0.331645, 5.589131, 17.466029], [2.410166, 2.849513, 1.945999], [2.397243, 2.795296, 9.709835], [2.425759, 2.775774, 17.466921], [1.317872, 1.496198, 4.138883], [1.381779, 1.405609, 11.931926], [1.337529, 1.404638, 19.62581], [4.114591, 1.308226, 3.610649], [4.187745, 1.372962, 11.357], [4.144832, 1.347729, 19.203126], [1.507781, 4.308082, 4.142801], [1.415012, 4.212182, 11.93056], [1.346283, 4.16077, 19.620833], [4.317903, 4.109397, 3.619136], [4.220978, 4.179535, 11.355634], [4.154871, 4.199176, 19.202863], [5.249927, 5.604487, 5.820392], [5.234561, 5.596974, 13.582382], [3.19823, 2.789353, 5.816253], [3.205514, 2.789848, 13.577725], [3.101876, 2.778794, 21.363066], [0.044452, 0.010356, -0.008275], [5.612919, 5.607048, 7.76252], [5.606151, 5.592633, 15.520817], [2.803919, 2.798048, 7.76252], [2.80008, 2.783368, 15.524334], [5.621821, 5.616002, 3.8813], [5.610379, 5.601572, 11.64378], [5.609523, 5.587615, 19.404896], [2.820477, 2.807994, 3.87783], [2.801379, 2.792572, 11.64378], [2.764525, 2.778485, 19.410712], [2.828347, 5.612192, 1.920794], [2.814973, 5.602819, 9.693895], [2.808803, 5.593206, 17.454224], [5.588439, 2.79386, 1.92405], [5.585478, 2.792457, 9.704975], [5.567632, 2.784818, 17.485084], [2.797904, 5.624997, 5.833578], [2.787785, 5.600325, 13.593665], [0.023077, 2.820384, 5.819636], [0.017279, 2.792686, 13.582585], [-0.015894, 2.778057, 21.390253], [1.388945, 1.386378, 23.253201], [1.391547, 1.375369, 31.266371], [1.391182, 1.378433, 39.193719], [4.191679, 1.367175, 23.421708], [4.198528, 1.375419, 31.267304], [4.198327, 1.378336, 39.209584], [4.209649, 1.428755, 0.133989], [1.389241, 4.170973, 23.253216], [1.391496, 4.182343, 31.266286], [1.390983, 4.185335, 39.193532], [4.191723, 4.189904, 23.422491], [4.198477, 4.182393, 31.267219], [4.198199, 4.185761, 39.209393], [4.190501, 4.239609, 0.126009], [5.660021, 5.588524, 25.334867], [5.604664, 5.587817, 33.255895], [5.629917, 5.593208, 41.190884], [2.732352, 2.778557, 25.323641], [2.794089, 2.778981, 33.255075], [2.762539, 2.785482, 41.188558], [1.392092, 1.376402, 27.330688], [1.390399, 1.37635, 35.235319], [1.393631, 1.384658, 43.207482], [4.197342, 1.376174, 27.28138], [4.197541, 1.374275, 35.234025], [4.199032, 1.38397, 43.122976], [1.391715, 4.181325, 27.330292], [1.392471, 4.183486, 35.235458], [1.394662, 4.190946, 43.209177], [4.197082, 4.182178, 27.281181], [4.199613, 4.181411, 35.234163], [4.200203, 4.189383, 43.124843], [5.457292, 5.585891, 21.380009], [5.592244, 5.587988, 29.2806], [5.603348, 5.587944, 37.213588], [5.51582, 5.600964, 45.139439], [2.811304, 2.778916, 29.282515], [2.795923, 2.77878, 37.214407], [2.902552, 2.787545, 45.150385], [5.575959, 5.588411, 23.33872], [5.604012, 5.587881, 31.266795], [5.60771, 5.590873, 39.201073], [2.797193, 2.779137, 23.338585], [2.795012, 2.778881, 31.266795], [2.794779, 2.781987, 39.201756], [2.798352, 2.821836, -0.003909], [5.607041, 5.588116, 27.304674], [5.604006, 5.587881, 35.234741], [5.600855, 5.596388, 43.16819], [2.791439, 2.77903, 27.304873], [2.795006, 2.778881, 35.234741], [2.80139, 2.787199, 43.167707], [2.785091, 5.588013, 25.339327], [2.794985, 5.587893, 33.258144], [2.794043, 5.5937, 41.190547], [5.604247, 2.779084, 25.32996], [5.603963, 2.778886, 33.258143], [5.60499, 2.784617, 41.190164], [2.795631, 5.58829, 21.383602], [2.796977, 5.587938, 29.278995], [2.795027, 5.587868, 37.211339], [2.809764, 5.598477, 45.132282], [5.603067, 2.778911, 29.278568], [5.604049, 2.778875, 37.21134], [5.602004, 2.788309, 45.129253]]}}, "run_times": ["r²SCAN relaxation of a strained layer in the DFT code, 4 runs (20 atoms): 37 to 75 s each on 16 vCPUs (AMD EPYC, Intel Xeon).", "r²SCAN bands and permittivity of a strained layer in the DFT code, 2 runs (20 atoms): 112 to 141 s each on 16 vCPUs (AMD EPYC).", "r²SCAN, HSE06, dielectric-dependent hybrid and spin–orbit levels of a strained layer in the DFT code, 2 runs (20 atoms): 147 to 222 s each on 16 vCPUs (AMD EPYC, Intel Xeon).", "r²SCAN relaxation of the superlattice (120 atoms): 266 s on 16 vCPUs (Intel Xeon)."]}